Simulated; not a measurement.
{"formula": "CaPb2Cl6", "space_group": "P4_2/mnm", "property": "effective masses", "method": {"name": "r²SCAN+rVV10 without spin–orbit coupling or phonons, as the bare bands' conductivity masses, averaged over each edge's carriers at 300 K", "program": "The DFT code and BoltzTraP2 26.3.1", "known_error": "Without spin–orbit coupling, masses in compounds of Tl, Pb, Bi, Po or At can be far off, and in our tests on two lead chalcogenides were about four times the measured ones or more."}, "notes": ["A carrier's mass is the harmonic mean over directions.", "The distance to the next band is the least at one k-point, among the states within 0.1 eV of the edge.", "Spin–orbit coupling on its heavy atoms can change the masses markedly.", "The remaining notes are on the crystal's structure and ground state.", "Without spin–orbit coupling, the gap in r²SCAN+rVV10 of a halide of Tl or Pb is typically about 10% too narrow.", "With spin–orbit coupling a gap in r²SCAN+rVV10 is usually too narrow, so it needn't be nearer the real one than the gap without."], "caution": "Some of these results are doubtful; see the notes after them.", "values": {"electron_mass_mₑ": 2.2, "electron_masses_by_direction_mₑ": {"in the ab plane": 3.1, "along c": 1.4}, "electron_density_of_states_mass_mₑ": 4.5, "effective_density_of_conduction_states_at_300_K_per_cm3": 2.4e+20, "conduction_bottom_at": "Γ", "distance_to_the_next_conduction_band_eV": 0.0, "hole_mass_mₑ": 1.6, "hole_masses_by_direction_mₑ": {"in the ab plane": 2.6, "along c": 0.94}, "hole_density_of_states_mass_mₑ": 1.9, "effective_density_of_valence_states_at_300_K_per_cm3": 6.8e+19, "valence_top_at": "Γ", "distance_to_the_next_valence_band_eV": 0.31}, "structure": {"cell": {"a": 6.584, "c": 12.983}, "sites": [["Ca", "2a", 0, 0, 0], ["Pb", "4e", 0, 0, 0.3336], ["Cl", "4f", 0.2934, 0.2934, 0], ["Cl", "8j", 0.3078, 0.3078, 0.3407]], "relaxed_in": "r²SCAN+rVV10", "starting_structure": "a calculated one from the Alexandria database"}, "ground_state": {"method": "r²SCAN+rVV10", "program": "dft", "energy_above_hull_meV_per_atom": 62, "magnetic_order": "none"}, "notes_on_the_results": {"notes": ["With spin–orbit coupling the conduction bottom is at R, so the electrons' masses may differ from these."]}, "run_times": {"this_property": ["r²SCAN+rVV10 single point with band energies, 6 runs (18 atoms, 16 k-points): from 8 s (bands at 18 k-points) to 57 s (bands at 320 k-points) on 16 vCPUs, summing to 3.4 min.", "r²SCAN+rVV10 single point with band energies (18 atoms, 16 k-points, bands at 1 k-point): 13 s on 4 vCPUs (Intel Xeon).", "BoltzTraP2, band interpolation and Boltzmann transport (18 atoms, 10 bands, 337 irreducible k-points): 6 s on 4 vCPUs (AMD EPYC).", "Together these used 56 vCPU-minutes."]}}